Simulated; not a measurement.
{"formula": "MgCdIn4Se8", "space_group": "R3m", "property": "Bader charges", "method": {"name": "r²SCAN+rVV10, with Bader's analysis of the density", "program": "our DFT code", "known_error": "In our tests on over 100 crystals, our DFT code's and VASP's mean charges of an element differed by 0.01 e in the median, and by about 0.3 e at most, in perchlorates, where our DFT code's match a calculation with all the electrons."}, "notes": ["Sites are numbered by element in the order of the structure's list, and are given only where an element's atoms differ by 0.05 e or more.", "A Bader charge is not an oxidation state: in a salt it's usually smaller, and in an alloy it also counts how the atoms share the space.", "Our own script averages the atoms' charges, and gives any maximum of the density on a bond between two like atoms of a non-metal or metalloid to those atoms."], "caution": "The crystal's structure or ground state is in some doubt; see the notes after the results.", "values": {"mean_charges_e": {"Mg": 1.68, "Cd": 0.83, "In": 1.25, "Se": -0.94}, "charges_of_unlike_sites_e": {"In1": 1.18, "In2": 1.27, "Se1": -0.86, "Se2": -0.85, "Se3": -0.98, "Se4": -0.95}, "mean_basin_volumes_Å3": {"Mg": 6.0, "Cd": 22.2, "In": 18.0, "Se": 32.8}}, "structure": {"cell": {"a": 8.031, "c": 19.495}, "sites": [["Mg", "3a", 0, 0, 0], ["Cd", "3a", 0, 0, 0.3794], ["In", "3a", 0, 0, 0.6174], ["In", "9b", 0.1715, 0.8285, 0.8295], ["Se", "3a", 0, 0, 0.2421], ["Se", "3a", 0, 0, 0.7537], ["Se", "9b", 0.1532, 0.8468, 0.0823], ["Se", "9b", 0.1802, 0.8198, 0.5784]], "relaxed_in": "r²SCAN+rVV10", "starting_structure": "a calculated one from the Alexandria database"}, "ground_state": {"method": "r²SCAN+rVV10", "program": "our DFT code", "energy_above_hull_meV_per_atom": 13, "magnetic_order": "none"}, "notes_on_the_results": {"notes": ["The remaining notes are on the crystal's structure and ground state.", "In r²SCAN+rVV10, a gap as narrow as this crystal's is often half the real one, or less."]}, "run_times": {"this_property": ["Our DFT code, r²SCAN+rVV10 single point with Bader charges (14 atoms, 5×5×5 k-mesh): 72 s on 4 vCPUs (Intel Xeon)."]}}